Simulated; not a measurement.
{"formula": "BaZnF4", "space_group": "Pnma", "property": "infrared spectrum", "method": {"name": "r²SCAN, from the harmonic vibrations at Γ and the Born charges", "program": "dft", "known_error": "In our tests of r²SCAN on 200 measured infrared and Raman lines of 41 crystals, half of the frequencies were within 1.6% and nine in ten within 7%, soft ones worst, but no intensity was compared with a measurement."}, "notes": ["By symmetry, the optical modes are 12Ag + 6B1g + 12B2g + 6B3g, seen in Raman spectra alone; 11B1u + 5B2u + 11B3u, seen in infrared spectra alone; and 6Au, seen in neither.", "Only a few kinds of bond are examined in naming a mode's motion, so it may also stretch others.", "The lines are at their harmonic, transverse frequencies. Stability away from Γ wasn't calculated. Intensities are areas, averaged over directions and for a mole of the formula as it's written. A relative one has the largest as 100, and is null where symmetry forbids the line. Brackets give the direction of the field that is absorbed. Only the main shares of the kinetic energy are given.", "The remaining notes are on the crystal's structure and ground state.", "The gap of a halide in r²SCAN is typically 25 to 35% too narrow, by our tests."], "caution": "The crystal's structure or ground state is in some doubt; see the notes after the results.", "values": {"infrared_active_lines": 27, "strongest_line_cm-1": 152, "its_intensity_km_per_mol": 250, "total_intensity_km_per_mol": 1333, "highest_polar_longitudinal_frequency_cm-1": 516, "lines": [{"frequency_cm-1": 36, "symmetry": "Ag", "relative_intensity": null, "raman_active": true, "kinetic_energy": "F 36%, Ba 32%, Zn 32%"}, {"frequency_cm-1": 49, "symmetry": "Au", "relative_intensity": null, "raman_active": false, "kinetic_energy": "Ba 67%, F 18%, Zn 16%"}, {"frequency_cm-1": 49, "symmetry": "B1u (∥ c)", "relative_intensity": 2, "raman_active": false, "kinetic_energy": "Ba 72%, F 17%"}, {"frequency_cm-1": 52, "symmetry": "B1g", "relative_intensity": null, "raman_active": true, "kinetic_energy": "Ba 40%, Zn 38%, F 22%"}, {"frequency_cm-1": 68, "symmetry": "B2g", "relative_intensity": null, "raman_active": true, "kinetic_energy": "Ba 65%, F 20%, Zn 15%"}, {"frequency_cm-1": 72, "symmetry": "B3u (∥ a)", "relative_intensity": 4, "raman_active": false, "kinetic_energy": "Ba 71%, F 26%"}, {"frequency_cm-1": 76, "symmetry": "B3g", "relative_intensity": null, "raman_active": true, "kinetic_energy": "Ba 62%, Zn 31%"}, {"frequency_cm-1": 80, "symmetry": "Ag", "relative_intensity": null, "raman_active": true, "kinetic_energy": "Ba 81%"}, {"frequency_cm-1": 80, "symmetry": "B3u (∥ a)", "relative_intensity": 5, "raman_active": false, "kinetic_energy": "F 60%, Ba 26%"}, {"frequency_cm-1": 80, "symmetry": "B1u (∥ c)", "relative_intensity": 25, "raman_active": false, "kinetic_energy": "F 44%, Ba 38%, Zn 18%"}, {"frequency_cm-1": 87, "symmetry": "B2g", "relative_intensity": null, "raman_active": true, "kinetic_energy": "Zn 52%, F 47%"}, {"frequency_cm-1": 92, "symmetry": "Ag", "relative_intensity": null, "raman_active": true, "kinetic_energy": "F 65%, Ba 25%"}, {"frequency_cm-1": 102, "symmetry": "B2g", "relative_intensity": null, "raman_active": true, "kinetic_energy": "Ba 92%"}, {"frequency_cm-1": 106, "symmetry": "B2u (∥ b)", "relative_intensity": 0, "raman_active": false, "kinetic_energy": "Zn 48%, Ba 36%, F 16%"}, {"frequency_cm-1": 110, "symmetry": "Au", "relative_intensity": null, "raman_active": false, "kinetic_energy": "Zn 79%, Ba 18%"}, {"frequency_cm-1": 113, "symmetry": "B1g", "relative_intensity": null, "raman_active": true, "kinetic_energy": "Ba 55%, Zn 34%"}, {"frequency_cm-1": 113, "symmetry": "B3g", "relative_intensity": null, "raman_active": true, "kinetic_energy": "Zn 65%, Ba 32%"}, {"frequency_cm-1": 127, "symmetry": "B1u (∥ c)", "relative_intensity": 9, "raman_active": false, "kinetic_energy": "F 64%, Ba 21%"}, {"frequency_cm-1": 131, "symmetry": "B2g", "relative_intensity": null, "raman_active": true, "kinetic_energy": "F 59%, Ba 23%, Zn 17%"}, {"frequency_cm-1": 133, "symmetry": "B3u (∥ a)", "relative_intensity": 27, "raman_active": false, "kinetic_energy": "F 50%, Ba 28%, Zn 22%"}, {"frequency_cm-1": 133, "symmetry": "Ag", "relative_intensity": null, "raman_active": true, "kinetic_energy": "F 48%, Ba 40%"}, {"frequency_cm-1": 152, "symmetry": "B2u (∥ b)", "relative_intensity": 100, "raman_active": false, "kinetic_energy": "F 72%, Zn 26%", "motion": "stretches Zn–F"}, {"frequency_cm-1": 153, "symmetry": "B1g", "relative_intensity": null, "raman_active": true, "kinetic_energy": "F 73%, Zn 27%", "motion": "stretches Zn–F"}, {"frequency_cm-1": 155, "symmetry": "Ag", "relative_intensity": null, "raman_active": true, "kinetic_energy": "F 87%"}, {"frequency_cm-1": 158, "symmetry": "B3u (∥ a)", "relative_intensity": 0, "raman_active": false, "kinetic_energy": "F 88%"}, {"frequency_cm-1": 163, "symmetry": "Au", "relative_intensity": null, "raman_active": false, "kinetic_energy": "F 98%"}, {"frequency_cm-1": 163, "symmetry": "B2g", "relative_intensity": null, "raman_active": true, "kinetic_energy": "F 84%"}, {"frequency_cm-1": 165, "symmetry": "B1u (∥ c)", "relative_intensity": 0, "raman_active": false, "kinetic_energy": "F 88%"}, {"frequency_cm-1": 171, "symmetry": "B3g", "relative_intensity": null, "raman_active": true, "kinetic_energy": "F 99%"}, {"frequency_cm-1": 177, "symmetry": "B3u (∥ a)", "relative_intensity": 33, "raman_active": false, "kinetic_energy": "F 92%"}, {"frequency_cm-1": 182, "symmetry": "Ag", "relative_intensity": null, "raman_active": true, "kinetic_energy": "F 81%"}, {"frequency_cm-1": 184, "symmetry": "B1u (∥ c)", "relative_intensity": 2, "raman_active": false, "kinetic_energy": "F 77%"}, {"frequency_cm-1": 186, "symmetry": "B2g", "relative_intensity": null, "raman_active": true, "kinetic_energy": "F 92%"}, {"frequency_cm-1": 188, "symmetry": "B3u (∥ a)", "relative_intensity": 11, "raman_active": false, "kinetic_energy": "F 60%, Zn 34%"}, {"frequency_cm-1": 188, "symmetry": "B2u (∥ b)", "relative_intensity": 32, "raman_active": false, "kinetic_energy": "F 94%"}, {"frequency_cm-1": 191, "symmetry": "Ag", "relative_intensity": null, "raman_active": true, "kinetic_energy": "F 73%, Zn 27%"}, {"frequency_cm-1": 195, "symmetry": "Au", "relative_intensity": null, "raman_active": false, "kinetic_energy": "F 92%"}, {"frequency_cm-1": 217, "symmetry": "Au", "relative_intensity": null, "raman_active": false, "kinetic_energy": "F 92%"}, {"frequency_cm-1": 220, "symmetry": "B2u (∥ b)", "relative_intensity": 47, "raman_active": false, "kinetic_energy": "F 92%"}, {"frequency_cm-1": 223, "symmetry": "B1u (∥ c)", "relative_intensity": 48, "raman_active": false, "kinetic_energy": "F 70%, Zn 30%"}, {"frequency_cm-1": 230, "symmetry": "B1u (∥ c)", "relative_intensity": 0, "raman_active": false, "kinetic_energy": "F 67%, Zn 30%"}, {"frequency_cm-1": 232, "symmetry": "B3u (∥ a)", "relative_intensity": 22, "raman_active": false, "kinetic_energy": "F 52%, Zn 48%"}, {"frequency_cm-1": 235, "symmetry": "B2g", "relative_intensity": null, "raman_active": true, "kinetic_energy": "F 67%, Zn 30%"}, {"frequency_cm-1": 240, "symmetry": "B3g", "relative_intensity": null, "raman_active": true, "kinetic_energy": "F 94%"}, {"frequency_cm-1": 244, "symmetry": "B1g", "relative_intensity": null, "raman_active": true, "kinetic_energy": "F 96%"}, {"frequency_cm-1": 244, "symmetry": "Ag", "relative_intensity": null, "raman_active": true, "kinetic_energy": "F 52%, Zn 43%"}, {"frequency_cm-1": 265, "symmetry": "B2g", "relative_intensity": null, "raman_active": true, "kinetic_energy": "F 88%"}, {"frequency_cm-1": 277, "symmetry": "B3g", "relative_intensity": null, "raman_active": true, "kinetic_energy": "F 99%"}, {"frequency_cm-1": 280, "symmetry": "B1g", "relative_intensity": null, "raman_active": true, "kinetic_energy": "F 99%"}, {"frequency_cm-1": 283, "symmetry": "Ag", "relative_intensity": null, "raman_active": true, "kinetic_energy": "F 84%"}, {"frequency_cm-1": 291, "symmetry": "B2g", "relative_intensity": null, "raman_active": true, "kinetic_energy": "F 84%"}, {"frequency_cm-1": 293, "symmetry": "B3u (∥ a)", "relative_intensity": 41, "raman_active": false, "kinetic_energy": "F 80%, Zn 20%", "motion": "stretches Zn–F"}, {"frequency_cm-1": 304, "symmetry": "B1u (∥ c)", "relative_intensity": 18, "raman_active": false, "kinetic_energy": "F 87%"}, {"frequency_cm-1": 313, "symmetry": "Au", "relative_intensity": null, "raman_active": false, "kinetic_energy": "F 98%", "motion": "stretches Zn–F"}, {"frequency_cm-1": 319, "symmetry": "Ag", "relative_intensity": null, "raman_active": true, "kinetic_energy": "F 92%", "motion": "stretches Zn–F"}, {"frequency_cm-1": 323, "symmetry": "B3g", "relative_intensity": null, "raman_active": true, "kinetic_energy": "F 99%", "motion": "stretches Zn–F"}, {"frequency_cm-1": 330, "symmetry": "B2u (∥ b)", "relative_intensity": 12, "raman_active": false, "kinetic_energy": "F 99%", "motion": "stretches Zn–F"}, {"frequency_cm-1": 336, "symmetry": "B1g", "relative_intensity": null, "raman_active": true, "kinetic_energy": "F 99%", "motion": "stretches Zn–F"}, {"frequency_cm-1": 336, "symmetry": "B3u (∥ a)", "relative_intensity": 4, "raman_active": false, "kinetic_energy": "F 93%"}, {"frequency_cm-1": 352, "symmetry": "B1u (∥ c)", "relative_intensity": 10, "raman_active": false, "kinetic_energy": "F 78%, Zn 22%", "motion": "stretches Zn–F"}, {"frequency_cm-1": 369, "symmetry": "B2g", "relative_intensity": null, "raman_active": true, "kinetic_energy": "F 83%, Zn 17%", "motion": "stretches Zn–F"}, {"frequency_cm-1": 413, "symmetry": "B1u (∥ c)", "relative_intensity": 37, "raman_active": false, "kinetic_energy": "F 84%, Zn 16%", "motion": "stretches Zn–F"}, {"frequency_cm-1": 419, "symmetry": "Ag", "relative_intensity": null, "raman_active": true, "kinetic_energy": "F 91%", "motion": "stretches Zn–F"}, {"frequency_cm-1": 423, "symmetry": "B3u (∥ a)", "relative_intensity": 19, "raman_active": false, "kinetic_energy": "F 92%", "motion": "stretches Zn–F"}, {"frequency_cm-1": 448, "symmetry": "B2g", "relative_intensity": null, "raman_active": true, "kinetic_energy": "F 84%, Zn 16%", "motion": "stretches Zn–F"}, {"frequency_cm-1": 473, "symmetry": "B3u (∥ a)", "relative_intensity": 13, "raman_active": false, "kinetic_energy": "F 81%, Zn 18%", "motion": "stretches Zn–F"}, {"frequency_cm-1": 474, "symmetry": "Ag", "relative_intensity": null, "raman_active": true, "kinetic_energy": "F 83%, Zn 17%", "motion": "stretches Zn–F"}, {"frequency_cm-1": 500, "symmetry": "B1u (∥ c)", "relative_intensity": 12, "raman_active": false, "kinetic_energy": "F 96%", "motion": "stretches Zn–F"}, {"frequency_cm-1": 517, "symmetry": "B2g", "relative_intensity": null, "raman_active": true, "kinetic_energy": "F 88%", "motion": "stretches Zn–F"}]}, "structure": {"cell": {"a": 5.762, "b": 4.24, "c": 14.495}, "sites": [["Ba", "4c", 0.2506, 0.25, 0.1029], ["Zn", "4c", 0.2178, 0.25, 0.8394], ["F", "4c", -0.0167, 0.25, 0.5732], ["F", "4c", 0.0071, 0.25, 0.9455], ["F", "4c", 0.2867, 0.25, 0.3306], ["F", "4c", 0.3947, 0.25, 0.7246]], "relaxed_in": "r²SCAN", "starting_structure": "a calculated one from the Alexandria database"}, "ground_state": {"method": "r²SCAN", "program": "dft", "energy_above_hull_meV_per_atom": 8, "magnetic_order": "none"}, "notes_on_the_results": {"notes": ["The Born charges, as means over directions and each element's atoms, are 2.65 for Ba, 2.25 for Zn and −1.22 for F. A line's dipole needn't follow from the mean Born charges, since their principal values run from −1.68 to −0.87 for F.", "The remaining notes are on the crystal's structure and ground state.", "The crystal's relaxation moved far from the starting structure.", "Another structure of this formula, a measured one (COD 2104455) in space group Cmc2_1, lies 6 meV per atom below the crystal."]}, "run_times": {"this_property": ["r²SCAN DFPT Γ-point phonons, permittivity and Born charges with their ground state (24 atoms, 24 k-points, further k-points of its own for the field's response): 2.9 min on 16 vCPUs (Intel Xeon)."]}}